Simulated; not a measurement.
{"formula": "Sr7Ge3", "space_group": "P6_3mc", "property": "orbital make-up of the electronic states", "method": {"name": "r²SCAN, with Löwdin's projections of the states", "program": "our DFT code", "known_error": "In our tests on 61 crystals, our DFT code and VASP agreed within 0.05 eV on a centre and 1 point on a share nine times in ten, but another choice of orbitals often changes a share by 10 to 60% of itself, and typically moves a centre by 0.1 eV, or by 0.3 for an early metal's d and 0.7 for a metal's p."}, "notes": ["Our DFT code projects the states on free atoms' orbitals, made orthogonal by Löwdin's method, and our own script averages over energy, so counts and shares are approximate.", "A shell's centre is the mean energy of the middle 80% of its filled states, over all its element's atoms, and its marks are the means around their 10% and 90% points. Its count includes its share of the bonds, so a formally empty shell has one too.", "Energies are from the valence-band top, and states are counted down to −17 eV. A shell may have gaps between its marks, so its centre is a mean and needn't be a level. Weight in a distant band can pull a mark far out, and the centre too.", "The shares of the highest filled and the lowest empty state are means over any states that are degenerate with them. Those within 0.3 eV can differ, since a flatter band nearby can outweigh that state.", "The rest of the states lies in shells that aren't named, such as most elements' outer s, or in no orbital, as between the atoms. At the lowest empty state it is so large that the named shells are a poor description. Most metals' empty p shells aren't projected on, so their neighbours' counts and shares take in part of that weight.", "The empty d shell of Sr is projected on for the shares, and not for the counts.", "The d shell of Sr is wide enough to take in part of the neighbours' states, so its weight in the filled states can be too high."], "caution": "The crystal's structure or ground state is in some doubt; see the notes after the results.", "values": {"filled_shells": {"Ge 4s": {"electrons_per_atom": 1.8, "centre_eV": -7.26, "lower_mark_eV": -7.5, "upper_mark_eV": -6.0}, "Ge 4p": {"electrons_per_atom": 4.4, "centre_eV": -0.91, "lower_mark_eV": -1.9, "upper_mark_eV": -0.3}}, "shares_within_0.3_eV_of_the_valence_band_top_percent": {"Sr 4d": 56, "Ge 4p": 29, "the rest": 14}, "shares_within_0.3_eV_of_the_conduction_band_bottom_percent": {"Sr 4d": 66, "Ge 4p": 11, "Ge 4s": 1, "the rest": 23}, "shares_of_the_highest_filled_state_percent": {"Ge 4p": 35, "Sr 4d": 34, "the rest": 30}, "shares_of_the_lowest_empty_state_percent": {"Sr 4d": 44, "Ge 4p": 14, "Ge 4s": 1, "the rest": 41}}, "structure": {"cell": {"a": 11.089, "c": 7.206}, "sites": [["Sr", "2b", "1/3", "2/3", 0], ["Sr", "6c", 0.1308, 0.8692, 0.2493], ["Sr", "6c", 0.4603, 0.5397, 0.5694], ["Ge", "6c", 0.1838, 0.8162, 0.823]], "relaxed_in": "r²SCAN", "starting_structure": "a calculated one from the Open Quantum Materials Database"}, "ground_state": {"method": "r²SCAN", "program": "our DFT code", "energy_above_hull_meV_per_atom": 61, "magnetic_order": "none"}, "notes_on_the_results": {"notes": ["The remaining notes are on the crystal's structure and ground state.", "In r²SCAN, a gap as narrow as this crystal's is often half the real one, or less."]}, "run_times": {"this_property": ["Our DFT code, r²SCAN single point with density of states, 2 runs (20 atoms, 36 k-points, 288-point k-mesh for the density of states): 2.7 to 2.8 min each on 16 vCPUs (Intel Xeon).", "Of these, the runs added for the analysis of the shells (methods run: r²SCAN) used 45 vCPU-minutes.", "Of these, the runs added for the analysis of the band edges (methods run: r²SCAN) used 43 vCPU-minutes.", "A calculation may also rest on runs that weren't added for it."]}}